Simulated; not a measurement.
{"subject": "a clean grain boundary", "material": "Sn (β-tin)", "boundary": "Σ17 (530)[001] symmetric tilt boundary", "method": "Plane-wave PAW DFT in our DFT code, at 0 K, without vibrations or spin–orbit coupling. The cell is a periodic bicrystal of 56 atoms, with two equivalent boundaries about 14 Å apart. r²SCAN relaxed its atoms (to 0.01 eV/Å, from a shaken start in place of the program's test for saddles) and its third vector, with the other two held at r²SCAN's bulk lattice. The boundary's energy is the bicrystal's excess over the perfect crystal, on the same k-points in the plane. The work of separation is the energy to part one boundary into two faces in the same repeat, so it has no plastic work and no larger reconstruction. The faces are as the cut leaves them, and may keep part of the boundary. r²SCAN relaxed the faces on a coarser mesh, and their energy is on the bicrystal's. The values in PBEsol and RPBE are single points on r²SCAN's structures, scaled evenly to each method's own bulk volume. The bicrystal's mesh has 64 k-points, a Gaussian smearing of 0.15 eV is extrapolated to none, and the smooth cutoff's middle is 450 eV in r²SCAN, 450 eV in PBEsol and 450 eV in RPBE. The search for lower electronic states was on for these energies.", "search": "Potentials only proposed the structures. 15,297 trials, many with annealing, varied the grains' slide and the boundary's number of atoms, in repeats of up to 2 coincidence cells. Most ran on the learned potential NEP89, and the learned potential PET-MAD ranked the best. The first two searches, which were independent, ended on the same energy. r²SCAN relaxed 6 candidates, and this is the lowest that ended soundly, or the simplest within 0.003 J/m² plus 0.7% of it. The cut is the weakest that the potential found among 28 flat and wavy ones, with the two weakest compared in r²SCAN.", "lab_check": "This sort missed its lab check, of clean boundaries in metals. The median of three of our higher-energy boundaries stood for a polycrystal. The energies were measured hot, and ours are at 0 K. Works of separation are unchecked.", "our_tests": "These are of samples from all our crystals. Of 62 boundaries searched again, about three times as long and from other seeds, 4 fell by 3 to 5% in energy and no other by over 1%. In 30, grains 1.7 times as thick changed the energy by 1.3% on average (at most 6.5%), and the excess volume by 0.03 Å (10% of its mean). Relaxing 13 again, with no symmetry and the program's own tolerances and test for saddles, left 12 within 0.5%, while one grain of the other transformed. On six, VASP's r²SCAN was within 3% of our DFT code's in the work of separation, and in the energy within 4%, or 0.003 J/m² for a twin of 0.02.", "doubts": ["In our r²SCAN single points α-tin lies about 0.12 eV an atom below β-tin, and the simple hexagonal form only 0.006 above, so open or wide cores may be favoured.", "Some of these results are doubtful; see the notes after them."], "geometry": {"relation": "The upper grain is the lower one turned by 180° about the boundary's normal.", "disorientation_deg": 28.1, "lower_grain's_directions": {"x": "[001]", "y": "[3-50]"}, "r²SCAN_lattice_constants_A": [5.883, 5.883, 3.189], "in_series": ["symmetric tilt about [001], at 61.9° (the tilt angle, which is 0° on (100))"]}, "boundary_energy_J_m2": {"r²SCAN": 0.294, "PBEsol": 0.243, "RPBE": 0.168}, "work_of_separation_J_m2": {"r²SCAN": 0.75, "PBEsol": 0.95, "RPBE": 0.46}, "agreement": "The methods agree on the sign of the boundary's energy, and span 43% of r²SCAN's value. The methods agree on the sign of the work of separation, and span 65% of r²SCAN's value.", "r²SCAN_plain_faces": {"about": "r²SCAN relaxed the perfect crystal's slab, 14 Å thick or more and in its smallest repeat, at the flat cut on this plane that the potential found weakest. Where the grains' planes differ, it's the mean of their two slabs. The work to those faces is the work of that cleaving less the boundary's energy. ", "work_of_cleaving_the_perfect_crystal_J_m2": 1.04, "work_of_separation_to_those_faces_J_m2": 0.74}, "r²SCAN_form": {"about": "A bond joins atoms within 4.12 Å. An atom is disturbed if its nearest shells, of twelve or more atoms, lie, as a root mean square, over a tenth of the shortest bond from their places in either grain. A hole's radius is the distance from its middle to the nearest nucleus. Counts are for one boundary.", "excess_volume_A3_per_A2": 0.17, "repeat_in_coincidence_cells": 1, "repeat's_area_A2": 54.7, "the_boundary's_plane_is": "no mirror or glide plane", "disturbed_atoms_per_nm2": 27.4, "net_bonds_missing_per_nm2": 0.0, "bonds_cut_in_separation_per_nm2": 29.3, "shortest_distances_A": {"bicrystal": {"Sn–Sn": 2.98}, "bulk": {"Sn–Sn": 3.05}}, "roomiest_hole's_radius_A": {"bicrystal": 2.59, "bulk": 2.27}}, "r²SCAN_sites": {"about": "The 12 most disturbed of the boundary's unlike sites, and then the bulk's.", "columns": ["element", "height_over_the_boundary_A", "in_each_repeat", "bonds", "shortest_bond_A", "mean_bond_A", "voronoi_volume_A3", "bader_charge_e"], "rows": [["Sn", 0.0, 1, 8, 3.02, 3.23, 29.2, 0.0], ["Sn", 0.0, 1, 12, 2.98, 3.41, 26.4, 0.0], ["Sn", 0.0, 1, 8, 3.16, 3.37, 31.5, 0.02], ["Sn", 1.44, 2, 11, 2.99, 3.38, 27.3, 0.0], ["Sn", 1.49, 2, 10, 3.04, 3.38, 29.0, 0.01], ["Sn", 2.77, 2, 10, 3.04, 3.43, 28.8, 0.0], ["Sn", 2.16, 2, 10, 2.98, 3.36, 27.4, -0.01], ["Sn", 2.66, 2, 9, 2.99, 3.29, 27.3, -0.01], ["Sn", 4.63, 2, 10, 3.06, 3.35, 27.4, 0.02], ["Sn", 3.8, 2, 10, 3.02, 3.4, 27.8, -0.01], ["Sn", 4.09, 2, 10, 3.04, 3.36, 27.3, 0.0], ["Sn", 5.41, 2, 10, 3.06, 3.4, 28.1, 0.0], ["Sn", "bulk", null, 10, 3.05, 3.37, 27.6, 0.0]]}, "r²SCAN_other_forms": [{"repeat_in_coincidence_cells": 1, "boundary_energy_J_m2": 0.296, "excess_volume_A3_per_A2": 0.2}, {"repeat_in_coincidence_cells": 1, "boundary_energy_J_m2": 0.311, "excess_volume_A3_per_A2": 0.17}], "r²SCAN_structure": {"about": "The relaxed bicrystal, in Cartesian Å. One boundary lies at z = 14.30, and the other at about 0.", "cell": [[3.189, 0.0, 0.0], [-1.594, 17.153, 0.0], [0.0, 0.0, 28.593]], "atoms": ["Sn 0.00 16.52 0.00", "Sn 1.59 6.04 0.00", "Sn 1.59 12.47 0.00", "Sn 0.41 10.01 1.44", "Sn -0.30 3.50 1.49", "Sn -0.70 14.32 2.16", "Sn 1.38 7.46 2.66", "Sn 2.04 0.88 2.77", "Sn -0.31 11.75 3.80", "Sn 0.37 4.97 4.09", "Sn 1.26 15.68 4.63", "Sn 2.07 9.11 5.15", "Sn 1.40 2.41 5.41", "Sn 0.55 13.22 6.32", "Sn -0.30 6.55 6.60", "Sn 0.60 0.00 7.15", "Sn 1.30 10.60 7.69", "Sn 2.15 3.93 7.98", "Sn -0.20 14.74 8.89", "Sn 0.48 8.05 9.14", "Sn 2.85 1.47 9.67", "Sn 1.97 12.18 10.21", "Sn 1.28 5.40 10.50", "Sn 0.44 16.28 11.53", "Sn -0.22 9.70 11.64", "Sn 0.90 2.83 12.14", "Sn 1.29 13.65 12.81", "Sn 2.00 7.15 12.85", "Sn 1.59 0.63 14.30", "Sn 0.00 11.11 14.30", "Sn 0.00 4.69 14.30", "Sn 1.19 7.15 15.74", "Sn 1.89 13.65 15.79", "Sn 2.29 2.83 16.45", "Sn 0.22 9.70 16.95", "Sn -0.44 16.28 17.06", "Sn 1.90 5.40 18.10", "Sn 1.22 12.18 18.39", "Sn 0.34 1.47 18.93", "Sn -0.48 8.05 19.45", "Sn 0.20 14.74 19.71", "Sn 1.04 3.93 20.62", "Sn 1.89 10.60 20.90", "Sn 2.59 0.00 21.44", "Sn 0.30 6.55 21.99", "Sn -0.55 13.22 22.27", "Sn 1.79 2.41 23.18", "Sn 1.12 9.11 23.44", "Sn -1.26 15.68 23.96", "Sn -0.37 4.97 24.50", "Sn 0.31 11.75 24.79", "Sn 1.15 0.88 25.83", "Sn 1.81 7.46 25.94", "Sn 0.70 14.32 26.44", "Sn 0.30 3.50 27.10", "Sn -0.41 10.01 27.15"]}, "notes_on_the_results": {"doubts": ["With all its atoms free, the cleaved cell's thin grains or its second boundary changed, and r²SCAN's work of separation was 0.74 J/m². So the half of it around that boundary was held, which can leave the work a few per cent high.", "The grains are distorted even in their middles (an atom's neighbours lie up to 0.23 Å from their places), so the two boundaries interact. ", "Its other forms may differ from it only in their grains' thickness.", "54% of the cell's atoms fit neither grain, so this is a wide layer, perhaps of another phase, whose energy needn't be a sharp boundary's and may depend on the cell."]}, "run_times": ["search for the boundary's low forms, on the learned potential NEP89 (in LAMMPS) and the learned potential PET-MAD, 4 runs: 770 to 1,062 s each on 16 vCPUs (AMD EPYC, Intel Xeon).", "r²SCAN relaxation of the bulk, in our DFT code (2 atoms): 117 s on 16 vCPUs (AMD EPYC).", "r²SCAN relaxation of one form of the boundary, with single points of it and of the perfect crystal, in our DFT code, 6 runs (56 to 110 atoms): 182 to 1,334 s each on 16 vCPUs (AMD EPYC, AMD EPYC 9755, Intel Xeon).", "r²SCAN single points of the bicrystal and the perfect crystal, in our DFT code, 3 runs (56 to 60 atoms): 251 to 909 s each on 16 vCPUs (AMD EPYC, Intel Xeon).", "search for the weakest cut, on the learned potential PET-MAD, 2 runs (56 atoms): 49 to 70 s each on 16 vCPUs (AMD EPYC).", "r²SCAN relaxation and single point of the cleaved cell, in our DFT code, 5 runs (28 to 56 atoms): 272 to 782 s each on 16 vCPUs (AMD EPYC, Intel Xeon).", "PBEsol relaxation of the bulk, in our DFT code (2 atoms): 77 s on 16 vCPUs (AMD EPYC).", "PBEsol single points of the bicrystal and the perfect crystal, in our DFT code (56 atoms): 206 s on 16 vCPUs (AMD EPYC).", "PBEsol single point of the cleaved cell, in our DFT code (56 atoms): 476 s on 16 vCPUs (Intel Xeon).", "RPBE relaxation of the bulk, in our DFT code (2 atoms): 103 s on 16 vCPUs (AMD EPYC).", "RPBE single points of the bicrystal and the perfect crystal, in our DFT code (56 atoms): 1,130 s on 16 vCPUs (Intel Xeon).", "RPBE single point of the cleaved cell, in our DFT code (56 atoms): 365 s on 16 vCPUs (Intel Xeon).", "search for the perfect crystal's weakest flat cut, on the learned potential PET-MAD (28 atoms): 22 s on 8 vCPUs (AMD EPYC)."]}